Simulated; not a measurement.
{"material": "amorphous Hf₇₀Si₁₆Zr₈Al₆ oxide", "family": "amorphous high-κ oxides", "design": {"base": "Hf", "second": "Si", "second_percent": 16, "third": "Al", "third_percent": 6, "fourth": "Zr", "fourth_percent": 8, "nitrogen": 0}, "nominal_atomic_percent": {"Al": 2.02, "Hf": 23.57, "O": 66.33, "Si": 5.39, "Zr": 2.69}, "method": "One cell of this glass, which learned potentials quenched from the melt and DFT then relaxed. One cell's values scatter about the glass's. Springs kept the hot anions from pairing. So fast a quench leaves more disorder than a real glass has, and the composition may really crystallise or unmix. VASP then calculated the cells in r²SCAN+rVV10 at one k-point, without spin. A cell counts as relaxed if no force is over 0.15 eV/Å. A learned potential proposes how the ions follow a strain or a field, and directions in which it slides are pinned. That can leave one cell's modulus a fifth too high. The moduli are Voigt's averages, an upper bound. Neighbours are counted within 1.32 times the cation's usual distance to its three nearest anions, and their means are over the cations. The mean bond length averages each kind of bond's median. The formation energy is from the elements' crystals and molecules, whose runs had their own cutoff and k-meshes, with no correction. The electrons' responses are plain r²SCAN's. The spectrum is of independent electrons on a finer mesh, with the empty bands raised by HSE06's shift. Tauc's line is fitted where α is 30,000 to 200,000 per cm, and no gap is given where it ends well below the cells' lowest transitions. The index is at 633 nm, from ε∞ in a finite field, with that spectrum's dispersion.", "check_against_measurements": {"summary": "Against measurements on dense films and bulk glasses of oxides and oxynitrides, this method's mean error, and its root-mean-square error in a change, were: density 1% low and 5% (45 cases); Young's modulus 18% low and 21% (29 cases); index 1% high and 3% (34 cases); dielectric constant κ 3% low and 37% (76 cases); Tauc gap 13% low and 23% (31 cases, and 1 with no value). Over amorphous materials of all sorts, they were 1% high and 2% for 50 bond lengths, and 1% high and 13% for 53 coordination numbers. No formation energy or thermal conductivity was compared.", "properties": {"density": {"bar": "met", "least_change_taken_as_resolved": "12%"}, "Young's modulus": {"bar": "missed, with an error in a change of 21% (23% among films), against a bar of 11% and 64% for predicting no change", "least_change_taken_as_resolved": "26%"}, "refractive index": {"bar": "missed, with an error in a change of 4.1% among films, against a bar of 3.5% and 19% for predicting no change", "least_change_taken_as_resolved": "7%"}, "dielectric constant κ": {"bar": "missed, with an error in a change of 37% (45% among films), against a bar of 15% and 90% for predicting no change", "least_change_taken_as_resolved": "57%"}, "Tauc gap": {"bar": "missed, with an error in a change of 23%, against a bar of 9% and 39% for predicting no change", "least_change_taken_as_resolved": "26%"}, "mean bond length": {"bar": "missed, with an error in a change of 2.7% among films, against a bar of 2% and 22% for predicting no change", "least_change_taken_as_resolved": "4%"}, "mean coordination number": {"bar": "missed, with an error in a change of 13% (15% among films), against a bar of 10% and 69% for predicting no change", "least_change_taken_as_resolved": "17%"}}}, "atoms_in_the_cell": {"Al": 2, "Hf": 23, "O": 65, "Si": 5, "Zr": 3}, "density_g_per_cm3": 8.025, "youngs_modulus_gpa": 145.939, "mean_coordination": 5.939, "mean_bond_length_angstrom": 2.047, "formation_energy_ev_per_atom": -3.562, "static_dielectric_constant": 18.553, "refractive_index": 2.034, "tauc_gap_ev": 5.421, "bulk_modulus_gpa": 120.865, "shear_modulus_gpa": 56.184, "electronic_dielectric_constant": 4.026, "hse06_gap_between_levels_at_gamma_ev": 5.299, "failures": [], "structure_from_the_learned_potential": {"cubic_cell_side_angstrom": 10.588, "positions_angstrom": {"Al": [[0.519, 6.23, 7.275], [1.872, 5.578, 10.227]], "Hf": [[8.197, 0.49, 4.291], [10.282, 7.823, 4.954], [3.901, 8.326, 9.378], [5.825, 8.98, 6.312], [7.029, 6.409, 3.7], [6.321, 1.568, 6.771], [2.32, 7.967, 2.108], [4.154, 1.725, 4.091], [3.467, 4.019, 6.784], [10.579, 10.018, 2.27], [9.37, 9.897, 7.282], [5.457, 6.202, 0.736], [3.315, 7.079, 5.607], [9.65, 4.523, 4.223], [9.241, 2.719, 7.568], [6.455, 0.608, 10.301], [7.706, 7.765, 9.198], [0.73, 8.543, 9.822], [9.783, 1.654, 10.417], [2.514, 10.133, 6.713], [3.679, 4.76, 3.43], [6.509, 5.246, 6.65], [6.793, 3.064, 1.875]], "O": [[7.492, 6.397, 7.838], [1.915, 8.504, 5.673], [4.367, 8.295, 1.955], [5.272, 5.871, 2.741], [7.296, 9.233, 7.701], [0.537, 0.342, 6.632], [0.632, 8.382, 3.26], [5.332, 1.585, 0.975], [2.21, 5.705, 6.662], [9.467, 8.842, 9.092], [2.561, 8.984, 0.215], [2.674, 1.574, 10.101], [7.302, 7.099, 1.49], [0.16, 5.52, 2.921], [2.711, 1.913, 2.481], [6.097, 1.505, 8.654], [2.39, 4.375, 1.835], [4.281, 7.88, 7.294], [1.24, 6.741, 8.929], [2.071, 10.032, 2.258], [4.695, 0.089, 2.941], [8.948, 9.314, 5.334], [4.473, 5.309, 5.337], [7.276, 9.375, 0.273], [0.496, 2.393, 1.114], [7.655, 4.927, 4.915], [8.83, 3.467, 9.562], [2.105, 9.288, 8.483], [2.58, 2.256, 7.451], [0.092, 10.428, 0.286], [10.411, 5.886, 5.543], [2.658, 0.69, 5.012], [10.223, 3.153, 5.845], [6.431, 7.147, 5.493], [7.932, 1.734, 0.716], [10.327, 0.66, 3.894], [5.068, 3.261, 3.091], [4.54, 10.447, 6.974], [8.469, 10.167, 2.478], [4.716, 10.023, 10.093], [2.79, 6.62, 3.646], [2.782, 3.345, 4.738], [8.25, 4.697, 2.426], [8.976, 0.898, 8.679], [0.446, 2.352, 8.878], [6.126, 4.44, 0.531], [4.998, 4.621, 7.78], [0.527, 3.13, 3.485], [0.99, 7.129, 0.82], [7.411, 3.383, 7.058], [10.362, 7.932, 6.994], [7.624, 2.19, 3.547], [0.203, 4.892, 0.083], [8.808, 6.196, 10.078], [6.374, 0.082, 5.212], [5.748, 7.469, 9.731], [8.871, 7.098, 3.634], [10.085, 4.908, 7.985], [8.423, 1.133, 6.314], [4.496, 8.643, 4.622], [2.431, 4.159, 9.184], [6.646, 8.751, 3.087], [9.408, 8.344, 1.348], [4.912, 2.549, 5.83], [3.491, 6.47, 0.007]], "Si": [[1.52, 3.028, 2.16], [9.62, 4.879, 9.541], [2.055, 2.58, 8.985], [5.049, 9.113, 3.168], [7.803, 8.779, 1.717]], "Zr": [[0.966, 1.82, 5.047], [3.424, 0.417, 0.925], [9.581, 6.266, 1.586]]}}, "structure_relaxed_by_dft": {"cubic_cell_side_angstrom": 10.512, "positions_angstrom": {"Al": [[0.47, 6.157, 7.177], [1.876, 5.502, 10.065]], "Hf": [[8.26, 0.614, 4.282], [10.171, 7.738, 4.919], [3.881, 8.312, 9.293], [5.82, 9.001, 6.164], [6.957, 6.383, 3.65], [6.241, 1.574, 6.791], [2.31, 7.83, 2.066], [4.236, 1.592, 4.157], [3.439, 4.01, 6.8], [0.038, 9.938, 2.294], [9.286, 9.839, 7.23], [5.391, 6.159, 0.709], [3.321, 6.993, 5.524], [9.469, 4.317, 4.149], [9.129, 2.721, 7.562], [6.431, 0.671, 10.208], [7.647, 7.744, 9.169], [0.71, 8.478, 9.74], [9.705, 1.611, 10.381], [2.524, 9.937, 6.617], [3.701, 4.628, 3.426], [6.454, 5.242, 6.631], [6.787, 3.103, 1.882]], "O": [[7.48, 6.404, 7.772], [1.833, 8.341, 5.584], [4.379, 8.13, 1.879], [5.248, 5.754, 2.711], [7.176, 9.215, 7.657], [0.556, 0.27, 6.62], [0.627, 8.244, 3.212], [5.302, 1.62, 0.965], [2.161, 5.651, 6.558], [9.376, 8.831, 9.04], [2.552, 8.891, 0.202], [2.653, 1.544, 9.97], [7.219, 7.079, 1.424], [0.101, 5.392, 2.924], [2.773, 1.867, 2.482], [5.903, 1.645, 8.651], [2.418, 4.304, 1.841], [4.181, 7.995, 7.165], [1.226, 6.672, 8.818], [2.095, 9.899, 2.252], [4.681, 0.056, 2.805], [8.793, 9.262, 5.303], [4.445, 5.231, 5.315], [7.206, 9.349, 0.285], [0.511, 2.327, 1.151], [7.572, 4.934, 4.893], [8.748, 3.448, 9.566], [2.081, 9.24, 8.423], [2.454, 2.203, 7.284], [0.126, 10.34, 0.296], [10.234, 5.81, 5.482], [2.673, 0.595, 4.949], [10.105, 3.08, 5.83], [6.277, 7.109, 5.457], [7.886, 1.735, 0.792], [10.342, 0.611, 3.946], [5.154, 3.138, 3.17], [4.559, 10.461, 6.868], [8.391, 10.144, 2.506], [4.708, 9.982, 9.999], [2.81, 6.499, 3.594], [2.798, 3.25, 4.74], [8.124, 4.751, 2.394], [8.778, 0.896, 8.693], [0.394, 2.293, 8.813], [6.109, 4.398, 0.518], [4.925, 4.738, 7.798], [0.581, 3.046, 3.515], [0.938, 7.086, 0.793], [7.32, 3.391, 7.049], [10.24, 7.874, 6.957], [8.012, 2.443, 3.578], [0.267, 4.811, 0.067], [8.792, 6.183, 10.018], [6.251, 0.28, 5.01], [5.681, 7.407, 9.618], [8.77, 7.135, 3.543], [9.995, 4.828, 7.93], [8.329, 1.118, 6.325], [4.405, 8.627, 4.537], [2.419, 4.088, 8.985], [6.597, 8.656, 3.091], [9.342, 8.338, 1.333], [4.875, 2.6, 5.873], [3.429, 6.384, 0.014]], "Si": [[1.552, 2.958, 2.183], [9.569, 4.842, 9.5], [2.001, 2.504, 8.852], [5.006, 9.015, 3.077], [7.748, 8.748, 1.723]], "Zr": [[1.071, 1.853, 5.132], [3.426, 0.433, 0.917], [9.524, 6.265, 1.61]]}}, "run_times": ["melt and quench on the learned potential PET-MAD-S 1.6 (with VASP's single points, to correct its pressure), 6 runs (98 to 101 atoms): 6,373 to 6,859 s each on 4 vCPUs (AMD EPYC).", "r²SCAN+rVV10 relaxation in VASP, 6 runs (98 to 101 atoms): 272 to 1,743 s each on 16 vCPUs (AMD EPYC, Intel Xeon).", "r²SCAN response to a field in VASP, 4 runs (98 to 101 atoms): 800 to 1,849 s each on 16 vCPUs (AMD EPYC, Intel Xeon).", "r²SCAN+rVV10 force constants in VASP, 4 runs (98 to 101 atoms): 730 to 1,107 s each on 16 vCPUs (AMD EPYC, Intel Xeon).", "r²SCAN+rVV10 elastic constants in VASP, 6 runs (98 to 101 atoms): 823 to 1,666 s each on 16 vCPUs (AMD EPYC, Intel Xeon).", "HSE06 levels in VASP, 4 runs (98 to 101 atoms): 172 to 268 s each on 16 vCPUs (AMD EPYC).", "r²SCAN optical spectrum in VASP, 4 runs (98 to 101 atoms): 778 to 854 s each on 16 vCPUs (AMD EPYC)."]}